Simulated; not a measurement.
{"formula": "CsAlThSe4", "space_group": "P2_1/m", "property": "electric field gradients and quadrupole couplings", "method": {"name": "r²SCAN+rVV10", "program": "dft", "known_error": "In our tests on 74 crystals, 83 quadrupole couplings of various elements lay typically 10% from the measured ones, and within 25% four times in five, though small ones can be far off."}, "notes": ["The gradients are for atoms at rest. Vzz is the tensor's principal value of largest size. A coupling is the size of eQVzz/h, for the isotope's tabulated quadrupole moment Q (Stone, IAEA, INDC(NDS)-0833, 2021). A site's number counts its element's sites in the structure's order.", "Spin–orbit coupling is left out, which can move the gradients at and beside Th. In our tests it moved some heavy elements' by next to nothing, and Bi's in Bi₂Se₃ by over half.", "We haven't compared a gradient at Th with measurement, so the known error doesn't cover it.", "The remaining notes are on the crystal's structure and ground state.", "The gap in r²SCAN+rVV10 is typically 20 to 30% too narrow, by our tests."], "caution": "Some of these results are doubtful; see the notes after them.", "structure": {"cell": {"a": 6.768, "b": 6.989, "c": 9.749, "beta": 109.74}, "sites": [["Cs", "2e", 0.2497, 0.25, 0.4435], ["Al", "2e", 0.717, 0.25, 0.8308], ["Th", "2e", 0.2678, 0.25, 0.9481], ["Se", "2e", 0.9137, 0.25, 0.674], ["Se", "2e", 0.9378, 0.25, 0.0775], ["Se", "4f", 0.4771, 0.5099, 0.7977]], "relaxed_in": "r²SCAN+rVV10", "starting_structure": "a calculated one from the Alexandria database"}, "values": {"sites": {"Cs": {"Vzz_1e21_V_per_m2": 4.97, "asymmetry": 0.4, "isotope": "133Cs", "quadrupole_coupling_size_MHz": 0.412, "highest_NQR_line_MHz": 0.087}, "Al": {"Vzz_1e21_V_per_m2": -1.09, "asymmetry": 0.73, "Vzz_axis": "towards a neighbouring Se", "isotope": "27Al", "quadrupole_coupling_size_MHz": 3.86, "highest_NQR_line_MHz": 1.07}, "Th": {"Vzz_1e21_V_per_m2": 30.0, "asymmetry": 0.93, "isotope": "229Th", "quadrupole_coupling_size_MHz": 2255, "highest_NQR_line_MHz": 603}, "Se1": {"Vzz_1e21_V_per_m2": 13.4, "asymmetry": 0.42}, "Se2": {"Vzz_1e21_V_per_m2": 7.37, "asymmetry": 0.9}, "Se3": {"Vzz_1e21_V_per_m2": 7.18, "asymmetry": 0.12}}}, "ground_state": {"method": "r²SCAN+rVV10", "program": "dft", "energy_above_hull_meV_per_atom": 23, "magnetic_order": "none"}, "notes_on_the_results": {"notes": ["By Löwdin's projections, Al's p orbital along the axis of Vzz holds 0.62 electrons, and the two across it 0.58 each on average. These counts move charge from anions to cations, so they compare only between sites with like neighbours, and to about 0.03 electron. In our tests an imbalance of under 0.2 electron followed the gradient poorly.", "Where the asymmetry is near 1, Vzz's sign and axis say little."]}, "run_times": {"this_property": ["r²SCAN+rVV10 single point with electric field gradients (14 atoms, 90 k-points): 12 s on 16 vCPUs (Intel Xeon).", "r²SCAN+rVV10 single point (14 atoms, 90 k-points): 20 s on 16 vCPUs (Intel Xeon).", "Together these used 8.5 vCPU-minutes."]}}